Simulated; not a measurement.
{"formula": "Cs2ZrCl6", "space_group": "Fm-3m", "property": "effective masses", "method": {"name": "r²SCAN+rVV10 without spin–orbit coupling or phonons, as the bare bands' conductivity masses, averaged over each edge's carriers at 300 K", "program": "The DFT code and BoltzTraP2 26.3.1", "known_error": "In our tests against HSE06 with spin–orbit coupling, r²SCAN's mean masses were 8% off for the electrons of 12 semiconductors and 13% off for the holes of nine, which were mostly too light."}, "notes": ["The distance to the next band is the least at one k-point, among the states within 0.1 eV of the edge.", "Spin–orbit coupling splits a degenerate valence top, and in our tests on nine cubic crystals made the holes' density-of-states mass 1.8 times lighter.", "The remaining notes are on the crystal's structure and ground state.", "The gap of a halide in r²SCAN+rVV10 is typically 25 to 35% too narrow, by our tests."], "values": {"electron_mass_mₑ": 2.6, "electron_density_of_states_mass_mₑ": 8.6, "effective_density_of_conduction_states_at_300_K_per_cm3": 6.3e+20, "conduction_bottom_at": "X", "distance_to_the_next_conduction_band_eV": 0.0, "hole_mass_mₑ": 2.4, "hole_density_of_states_mass_mₑ": 8.8, "effective_density_of_valence_states_at_300_K_per_cm3": 6.6e+20, "valence_top_at": "Γ", "distance_to_the_next_valence_band_eV": 0.0}, "structure": {"cell": {"a": 10.312}, "sites": [["Cs", "8c", 0.25, 0.25, 0.25], ["Zr", "4a", 0, 0, 0], ["Cl", "24e", 0.24, 0, 0]], "relaxed_in": "r²SCAN+rVV10", "starting_structure": "a measured one from the Crystallography Open Database"}, "ground_state": {"method": "r²SCAN+rVV10", "program": "dft", "energy_above_hull_meV_per_atom": 0, "magnetic_order": "none"}, "notes_on_the_results": {"notes": ["Three bands meet at the valence top."]}, "run_times": {"this_property": ["r²SCAN+rVV10 single point with band energies, 3 runs (9 atoms, 4×4×4 k-mesh): from 5 s (bands at 2 k-points) to 9 s (bands at 17 k-points) on 4 vCPUs (AMD EPYC), summing to 22 s.", "r²SCAN+rVV10 single point with band energies, 4 runs (9 atoms, 4×4×4 k-mesh): from 7 s (bands at 80 k-points) to 14 s (bands at 320 k-points) on 16 vCPUs (AMD EPYC), summing to 42 s.", "BoltzTraP2, band interpolation and Boltzmann transport (9 atoms, 9 bands, 218 irreducible k-points): 10 s on 4 vCPUs (AMD EPYC).", "Together these used 13 vCPU-minutes."]}}